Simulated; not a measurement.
{"formula": "CaMgPtGa", "space_group": "Cmc2_1", "property": "plasma frequency and Fermi velocity", "method": {"name": "r²SCAN", "program": "The DFT code and BoltzTraP2 26.3.1", "known_error": "In our tests on 28 metals, its plasma frequencies missed the measured ones by 13% in the median and were mostly too high, most of all in the magnets Fe and FeSn, at 1.7 and 2.6 times the measured."}, "notes": ["BoltzTraP2 interpolated the bands from 1475 irreducible k-points. The sums over the Fermi surface are at 300 K, without spin–orbit coupling. The plasma frequency is Drude's, unscreened. All electrons are taken to have one mean free path λ, which isn't calculated. Correlations that make electrons heavier are left out."], "values": {"plasma_frequency_eV": 4.39, "rms_fermi_velocity_1e5_m_per_s": 6.27, "resistivity_times_mean_free_path_1e-16_ohm_m2": 17.1, "lowest_plasma_frequency_eV": 2.31, "highest_plasma_frequency_eV": 5.16, "resistivity_times_mean_free_path_along_best_axis_1e-16_ohm_m2": 11.6, "resistivity_times_mean_free_path_along_worst_axis_1e-16_ohm_m2": 50.4}, "structure": {"cell": {"a": 4.285, "b": 10.18, "c": 7.557}, "sites": [["Ca", "4a", 0, 0.0645, 0], ["Mg", "4a", 0, 0.3477, 0.1795], ["Pt", "4a", 0, 0.2182, 0.4844], ["Ga", "4a", 0, 0.3403, 0.7917]], "relaxed_in": "r²SCAN", "starting_structure": "a calculated one from the Open Quantum Materials Database"}, "ground_state": {"method": "r²SCAN", "program": "dft", "energy_above_hull_meV_per_atom": 15, "magnetic_order": "none"}, "notes_on_the_results": {"notes": ["The plasma frequency is 5.16 eV along a, 5.09 along c and 2.31 along b, with a root mean square of 4.39. On their own k-mesh, these sums have 0.39 states per eV and atom at the Fermi level.", "The resistivity times λ is 11.6 × 10⁻¹⁶ Ω m² along a, 14.4 along c and 50.4 along b, with a harmonic mean of 17.1."]}, "run_times": {"this_property": ["r²SCAN single point with band energies (8 atoms, 288 k-points, bands at 90 k-points): 31 s on 4 vCPUs (AMD EPYC).", "r²SCAN single point with band energies, 6 runs (8 atoms, 288 k-points): from 16 s (bands at 228 k-points) to 40 s (bands at 1,475 k-points) on 16 vCPUs (AMD EPYC), summing to 2.4 min.", "BoltzTraP2, band interpolation and Boltzmann transport, 4 runs (8 atoms, 5 bands): from 5 s (90 irreducible k-points) to 14 s (1,475 irreducible k-points) on 4 vCPUs (AMD EPYC), summing to 31 s.", "Together these used 42 vCPU-minutes."]}}